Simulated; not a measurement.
{"formula": "Rh2CdIn", "space_group": "Fm-3m", "property": "orbital make-up of the electronic states", "method": {"name": "r²SCAN, with Löwdin's projections of the states", "program": "our DFT code", "known_error": "In our tests on 61 crystals, our DFT code and VASP agreed within 0.05 eV on a centre and 1 point on a share nine times in ten, but another choice of orbitals often changes a share by 10 to 60% of itself, and typically moves a centre by 0.1 eV, or by 0.3 for an early metal's d and 0.7 for a metal's p."}, "notes": ["Our DFT code projects the states on free atoms' orbitals, made orthogonal by Löwdin's method, and our own script averages over energy, so counts and shares are approximate.", "A shell's centre is the mean energy of the middle 80% of its filled states, over all its element's atoms, and its marks are the means around their 10% and 90% points. Its count includes its share of the bonds, so a formally empty shell has one too.", "In our tests against measurement (in arXiv:1505.05245 and arXiv:2007.11150), r²SCAN put the d states of Zn and Cd 1.6 to 3.2 eV too high.", "Energies are from the Fermi level, and states are counted down to −12 eV, or −17 for Cd 4d, In 5s and In 5p. A shell may have gaps between its marks, so its centre is a mean and needn't be a level. Weight in a distant band can pull a mark far out, and the centre too.", "Densities of states are of both spins, and are converged to about 5%, except beside narrow peaks and in dips. Those at the Fermi level are averaged over about 0.1 eV, so beside a steep edge they take in its tail.", "The rest of the states lies in shells that aren't named, such as most elements' outer s, or in no orbital, as between the atoms. Most metals' empty p shells aren't projected on, so their neighbours' counts and shares take in part of that weight.", "These states are calculated without spin–orbit coupling, which would split In 5p."], "values": {"filled_shells": {"Rh 4d": {"electrons_per_atom": 8.6, "centre_eV": -1.87, "lower_mark_eV": -3.8, "upper_mark_eV": -0.7}, "Cd 4d": {"electrons_per_atom": 9.9, "centre_eV": -8.72, "lower_mark_eV": -8.9, "upper_mark_eV": -8.1}, "In 5s": {"electrons_per_atom": 1.2, "centre_eV": -6.23, "lower_mark_eV": -8.8, "upper_mark_eV": -3.0}, "In 5p": {"electrons_per_atom": 2.3, "centre_eV": -3.4, "lower_mark_eV": -6.5, "upper_mark_eV": -1.2}}, "states_at_the_fermi_level_per_eV_per_atom": 0.37, "mean_states_per_eV_per_atom_in_ranges_from_the_fermi_level": {"−1.5 to 0 eV": 1.27, "−0.3 to 0 eV": 0.41, "0 to 0.3 eV": 0.26, "0 to 1.5 eV": 0.35}, "shares_at_the_fermi_level_percent": {"Rh 4d": 80, "In 5p": 9, "In 5s": 2, "Cd 4d": 1, "the rest": 7}, "states_at_the_fermi_level_per_eV_per_atom_of_its_element": {"Rh 4d": 0.59, "Cd 4d": 0.013, "In 5s": 0.03, "In 5p": 0.13}}, "structure": {"cell": {"a": 6.386}, "sites": [["Rh", "8c", 0.25, 0.25, 0.25], ["Cd", "4a", 0, 0, 0], ["In", "4b", 0.5, 0.5, 0.5]], "relaxed_in": "r²SCAN", "starting_structure": "a calculated one from the Open Quantum Materials Database"}, "ground_state": {"method": "r²SCAN", "program": "our DFT code", "energy_above_hull_meV_per_atom": 0, "magnetic_order": "none"}, "notes_on_the_results": {"notes": ["Within 1.5 eV of the Fermi level the density of states, per eV and atom and averaged over about 0.1 eV, is highest (2.53) at −0.85 eV. It stays above half of that from −1.13 to −0.63 eV. Within 1.5 eV of the Fermi level it is lowest (0.16) at +0.35 eV."]}, "run_times": {"this_property": ["Our DFT code, r²SCAN single point with density of states (4 atoms, 10×10×10 k-mesh, 18×18×18 k-mesh for the density of states): 7 s on 4 vCPUs (AMD EPYC)."]}}